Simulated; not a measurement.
{"material": "amorphous Al₆₄Ti₁₆Hf₁₃La₇ oxide", "family": "amorphous high-κ oxides", "design": {"base": "Al", "second": "Hf", "second_percent": 13, "third": "Ti", "third_percent": 16, "fourth": "La", "fourth_percent": 7, "nitrogen": 0}, "nominal_atomic_percent": {"Al": 24.2, "Hf": 4.91, "La": 2.65, "O": 62.19, "Ti": 6.05}, "method": "One cell of this glass, which learned potentials quenched from the melt and DFT then relaxed. One cell's values scatter about the glass's. Springs kept the hot anions from pairing. So fast a quench leaves more disorder than a real glass has, and the composition may really crystallise or unmix. VASP then calculated the cells in r²SCAN+rVV10 at one k-point, without spin. A cell counts as relaxed if no force is over 0.15 eV/Å. A learned potential proposes how the ions follow a strain or a field, and directions in which it slides are pinned. That can leave one cell's modulus a fifth too high. The moduli are Voigt's averages, an upper bound. Neighbours are counted within 1.32 times the cation's usual distance to its three nearest anions, and their means are over the cations. The mean bond length averages each kind of bond's median. The formation energy is from the elements' crystals and molecules, whose runs had their own cutoff and k-meshes, with no correction. The electrons' responses are plain r²SCAN's. The spectrum is of independent electrons on a finer mesh, with the empty bands raised by HSE06's shift. Tauc's line is fitted where α is 30,000 to 200,000 per cm, and no gap is given where it ends well below the cells' lowest transitions. The index is at 633 nm, from ε∞ in a finite field, with that spectrum's dispersion.", "check_against_measurements": {"summary": "Against measurements on dense films and bulk glasses of oxides and oxynitrides, this method's mean error, and its root-mean-square error in a change, were: density 1% low and 5% (45 cases); Young's modulus 18% low and 21% (29 cases); index 1% high and 3% (34 cases); dielectric constant κ 3% low and 37% (76 cases); Tauc gap 13% low and 23% (31 cases, and 1 with no value). Over amorphous materials of all sorts, they were 1% high and 2% for 50 bond lengths, and 1% high and 13% for 53 coordination numbers. No formation energy or thermal conductivity was compared.", "properties": {"density": {"bar": "met", "least_change_taken_as_resolved": "12%"}, "Young's modulus": {"bar": "missed, with an error in a change of 21% (23% among films), against a bar of 11% and 64% for predicting no change", "least_change_taken_as_resolved": "26%"}, "refractive index": {"bar": "missed, with an error in a change of 4.1% among films, against a bar of 3.5% and 19% for predicting no change", "least_change_taken_as_resolved": "7%"}, "dielectric constant κ": {"bar": "missed, with an error in a change of 37% (45% among films), against a bar of 15% and 90% for predicting no change", "least_change_taken_as_resolved": "57%"}, "Tauc gap": {"bar": "missed, with an error in a change of 23%, against a bar of 9% and 39% for predicting no change", "least_change_taken_as_resolved": "26%"}, "mean bond length": {"bar": "missed, with an error in a change of 2.7% among films, against a bar of 2% and 22% for predicting no change", "least_change_taken_as_resolved": "4%"}, "mean coordination number": {"bar": "missed, with an error in a change of 13% (15% among films), against a bar of 10% and 69% for predicting no change", "least_change_taken_as_resolved": "17%"}}}, "atoms_in_the_cell": {"Al": 24, "Hf": 5, "La": 2, "O": 61, "Ti": 6}, "density_g_per_cm3": 4.328, "youngs_modulus_gpa": 122.831, "mean_coordination": 5.054, "mean_bond_length_angstrom": 1.939, "formation_energy_ev_per_atom": -3.342, "bulk_modulus_gpa": 97.792, "shear_modulus_gpa": 47.584, "failures": [], "structure_from_the_learned_potential": {"cubic_cell_side_angstrom": 10.596, "positions_angstrom": {"Al": [[7.94, 9.429, 5.402], [0.639, 3.762, 7.515], [3.098, 3.526, 9.523], [4.45, 0.916, 4.787], [8.718, 4.651, 2.57], [0.692, 2.501, 3.069], [3.011, 4.724, 2.384], [10.078, 0.395, 5.114], [6.711, 6.69, 3.717], [6.141, 4.007, 1.509], [10.196, 5.853, 5.504], [7.349, 1.314, 3.42], [1.105, 8.721, 9.674], [10.256, 9.909, 7.609], [8.076, 4.216, 7.98], [9.222, 3.461, 5.022], [7.333, 0.032, 0.997], [0.243, 6.833, 1.428], [4.293, 8.739, 9.963], [5.985, 2.17, 9.705], [8.868, 1.783, 8.882], [9.123, 2.506, 1.163], [1.949, 0.148, 5.928], [3.835, 2.366, 7.122]], "Hf": [[6.161, 3.817, 4.99], [6.912, 7.069, 6.726], [4.91, 9.266, 2.766], [3.675, 2.19, 1.699], [1.741, 9.834, 2.617]], "La": [[2.579, 7.03, 7.234], [7.542, 6.777, 0.376]], "O": [[2.756, 8.259, 9.28], [0.083, 7.369, 10.343], [4.94, 7.508, 7.106], [5.073, 9.804, 4.841], [6.963, 5.291, 2.661], [6.386, 10.595, 2.471], [8.287, 0.331, 4.567], [7.906, 7.841, 8.612], [8.835, 5.359, 9.274], [9.899, 1.792, 10.353], [2.566, 1.718, 10.526], [6.874, 9.272, 6.813], [5.315, 9.639, 8.778], [1.033, 10.339, 4.419], [7.894, 3.721, 1.11], [4.523, 2.619, 8.846], [3.068, 8.506, 3.448], [4.898, 0.837, 6.808], [0.453, 0.644, 6.688], [2.962, 1.538, 5.628], [0.734, 5.497, 8.086], [4.711, 3.873, 2.618], [7.403, 2.828, 8.892], [0.12, 4.187, 5.898], [8.416, 1.102, 1.891], [7.842, 3.677, 6.215], [1.623, 5.89, 2.037], [7.917, 3.04, 3.747], [9.564, 9.432, 6.009], [0.642, 8.122, 2.61], [3.113, 4.009, 0.651], [6.912, 0.69, 10.015], [4.726, 3.556, 6.202], [9.056, 6.365, 6.772], [3.502, 5.208, 8.788], [10.16, 3.496, 2.171], [0.338, 8.257, 8.015], [5.518, 2.36, 0.828], [8.73, 0.101, 8.286], [6.61, 5.396, 7.917], [10.296, 2.076, 4.478], [6.032, 7.697, 2.48], [6.166, 5.849, 5.164], [3.317, 5.801, 3.815], [0.891, 1.08, 1.997], [3.581, 0.574, 3.045], [5.8, 1.874, 4.241], [5.301, 7.292, 9.976], [5.844, 4.869, 10.571], [9.694, 3.087, 8.02], [9.29, 6.147, 1.737], [7.705, 9.121, 0.186], [2.193, 3.03, 7.982], [2.954, 9.443, 6.597], [7.563, 7.847, 4.778], [1.4, 9.665, 0.627], [1.045, 6.815, 5.224], [0.635, 10.422, 9.112], [4.203, 9.478, 0.93], [2.298, 3.162, 2.976], [9.234, 5.147, 4.221]], "Ti": [[2.013, 6.968, 3.637], [0.995, 0.818, 0.029], [9.927, 6.579, 8.528], [4.86, 9.61, 6.813], [5.186, 5.699, 9.135], [7.255, 9.569, 8.906]]}}, "structure_relaxed_by_dft": {"cubic_cell_side_angstrom": 10.573, "positions_angstrom": {"Al": [[7.915, 9.414, 5.386], [0.636, 3.752, 7.488], [3.085, 3.499, 9.513], [4.452, 0.904, 4.808], [8.698, 4.637, 2.564], [0.705, 2.507, 3.077], [3.016, 4.717, 2.371], [10.042, 0.401, 5.1], [6.707, 6.673, 3.706], [6.135, 3.985, 1.51], [10.173, 5.85, 5.487], [7.333, 1.318, 3.408], [1.093, 8.712, 9.654], [10.234, 9.892, 7.585], [8.047, 4.205, 7.96], [9.192, 3.462, 5.011], [7.331, 0.029, 0.998], [0.244, 6.816, 1.428], [4.279, 8.718, 9.956], [5.971, 2.164, 9.689], [8.851, 1.78, 8.856], [9.124, 2.498, 1.161], [1.935, 0.157, 5.908], [3.821, 2.355, 7.107]], "Hf": [[6.134, 3.804, 4.957], [6.905, 7.05, 6.709], [4.906, 9.24, 2.771], [3.668, 2.177, 1.717], [1.746, 9.823, 2.607]], "La": [[2.557, 7.016, 7.23], [7.518, 6.753, 0.379]], "O": [[2.745, 8.244, 9.27], [0.085, 7.352, 10.319], [4.921, 7.509, 7.072], [5.077, 9.763, 4.839], [6.943, 5.281, 2.642], [6.373, 0.007, 2.464], [8.26, 0.342, 4.563], [7.9, 7.82, 8.6], [8.805, 5.342, 9.247], [9.884, 1.791, 10.324], [2.582, 1.725, 10.502], [6.866, 9.25, 6.809], [5.301, 9.61, 8.771], [1.018, 10.33, 4.398], [7.881, 3.698, 1.108], [4.514, 2.607, 8.825], [3.068, 8.494, 3.446], [4.887, 0.826, 6.788], [0.44, 0.66, 6.668], [2.952, 1.539, 5.613], [0.723, 5.49, 8.054], [4.716, 3.85, 2.629], [7.38, 2.814, 8.863], [0.12, 4.182, 5.872], [8.42, 1.091, 1.894], [7.817, 3.669, 6.201], [1.62, 5.871, 2.037], [7.887, 3.049, 3.729], [9.539, 9.413, 5.994], [0.649, 8.104, 2.602], [3.119, 4.003, 0.658], [6.902, 0.683, 9.993], [4.71, 3.548, 6.188], [9.025, 6.347, 6.755], [3.483, 5.184, 8.767], [10.148, 3.494, 2.174], [0.332, 8.242, 7.995], [5.508, 2.338, 0.833], [8.717, 0.098, 8.268], [6.593, 5.39, 7.9], [10.26, 2.078, 4.464], [6.028, 7.676, 2.464], [6.162, 5.835, 5.152], [3.345, 5.812, 3.775], [0.917, 1.102, 1.984], [3.575, 0.559, 3.063], [5.792, 1.856, 4.236], [5.276, 7.267, 9.959], [5.833, 4.838, 10.546], [9.67, 3.085, 7.999], [9.27, 6.131, 1.736], [7.691, 9.098, 0.187], [2.182, 3.012, 7.965], [2.936, 9.431, 6.58], [7.549, 7.834, 4.76], [1.366, 9.658, 0.622], [1.061, 6.792, 5.221], [0.65, 10.411, 9.075], [4.159, 9.47, 0.944], [2.309, 3.165, 2.99], [9.202, 5.152, 4.211]], "Ti": [[2.016, 6.957, 3.626], [1.002, 0.831, 0.016], [9.889, 6.572, 8.514], [4.845, 9.567, 6.802], [5.166, 5.669, 9.119], [7.238, 9.549, 8.888]]}}, "run_times": ["melt and quench on the learned potential PET-MAD-S 1.6 (with VASP's single points, to correct its pressure), 6 runs (98 to 103 atoms): 3,074 to 3,385 s each on 4 vCPUs (Intel Xeon).", "r²SCAN+rVV10 relaxation in VASP, 6 runs (98 to 103 atoms): 335 to 1,480 s each on 16 vCPUs (AMD EPYC).", "r²SCAN response to a field in VASP, 4 runs (98 to 103 atoms): 1,282 to 2,610 s each on 16 vCPUs (AMD EPYC).", "r²SCAN+rVV10 force constants in VASP, 4 runs (98 to 103 atoms): 525 to 989 s each on 16 vCPUs (AMD EPYC, Intel Xeon).", "r²SCAN+rVV10 elastic constants in VASP, 6 runs (98 to 103 atoms): 1,118 to 3,062 s each on 16 vCPUs (AMD EPYC, Intel Xeon).", "HSE06 levels in VASP, 4 runs (98 to 103 atoms): 150 to 390 s each on 16 vCPUs (AMD EPYC, Intel Xeon).", "r²SCAN optical spectrum in VASP, 4 runs (98 to 103 atoms): 483 to 1,212 s each on 16 vCPUs (AMD EPYC, Intel Xeon)."]}